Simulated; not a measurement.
{"formula": "Hf2PtCu3", "space_group": "P4mm", "property": "a calculation that gave no result", "of": {"calculation": "magnetocrystalline anisotropy", "settings": {"functional": "r2SCAN", "self-consistent": false}}, "method": {"name": "magnetocrystalline anisotropy, for the crystal as relaxed in r²SCAN", "program": "dft"}, "caution": "The crystal's structure or ground state is in some doubt; see the notes after the results.", "structure": {"cell": {"a": 3.355, "c": 8.276}, "sites": [["Hf", "1a", 0, 0, 0], ["Hf", "1b", 0.5, 0.5, 0.4976], ["Pt", "1a", 0, 0, 0.6634], ["Cu", "1a", 0, 0, 0.3198], ["Cu", "1b", 0.5, 0.5, 0.172], ["Cu", "1b", 0.5, 0.5, 0.835]], "relaxed_in": "r²SCAN", "starting_structure": "a calculated one from the Open Quantum Materials Database"}, "ground_state": {"method": "r²SCAN", "program": "dft", "energy_above_hull_meV_per_atom": 68, "magnetic_order": "ferromagnetic", "kind_of_order_is_decided_in_this_method": false}, "notes_on_the_results": {"notes": ["The anisotropy is not settled, since the spins' response to spin–orbit coupling could not be solved.", "The remaining notes are on the crystal's structure and ground state.", "The magnetic order is undecided, since a rougher run with opposed spins, which are slight within the atomic spheres, ended near or below parallel spins and wasn't followed up. DFT often gives a metal weak moments that the real one lacks, so this one's may not be real."]}, "run_times": {"this_calculation": ["r²SCAN single point with force-theorem magnetic anisotropy, stopped by an error (6 atoms, 432 k-points, spin-polarised): 42 s on 16 vCPUs (AMD EPYC)."]}}